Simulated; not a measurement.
{"formula": "La5RuBi2", "space_group": "Pnma", "property": "orbital make-up of the electronic states", "method": {"name": "r²SCAN+rVV10, with Löwdin's projections of the states", "program": "our DFT code", "known_error": "In our tests on 61 crystals, our DFT code and VASP agreed within 0.05 eV on a centre and 1 point on a share nine times in ten, but another choice of orbitals often changes a share by 10 to 60% of itself, and typically moves a centre by 0.1 eV, or by 0.3 for an early metal's d and 0.7 for a metal's p."}, "notes": ["Our DFT code projects the states on free atoms' orbitals, made orthogonal by Löwdin's method, and our own script averages over energy, so counts and shares are approximate.", "A shell's centre is the mean energy of the middle 80% of its filled states, over all its element's atoms, and its marks are the means around their 10% and 90% points. Its count includes its share of the bonds, so a formally empty shell has one too.", "Energies are from the Fermi level, and states are counted down to −12 eV, or −17 for La 5d, Bi 6s and Bi 6p. A shell may have gaps between its marks, so its centre is a mean and needn't be a level. Weight in a distant band can pull a mark far out, and the centre too.", "Densities of states are of both spins, and are converged to about 5%, except beside narrow peaks and in dips. Those at the Fermi level are averaged over about 0.1 eV, so beside a steep edge they take in its tail.", "The rest of the states lies in shells that aren't named, such as most elements' outer s, or in no orbital, as between the atoms. Most metals' empty p shells aren't projected on, so their neighbours' counts and shares take in part of that weight.", "The d shell of La is wide enough to take in part of the neighbours' states, so its weight in the filled states and at the Fermi level can be too high.", "The f shell of La is empty in the free atom, so its count is mixed in from other states, and its weight in the filled states and at the Fermi level depends much on the projection.", "These states are calculated without spin–orbit coupling, which would split Bi 6p."], "structure": {"cell": {"a": 12.963, "b": 9.269, "c": 8.448}, "sites": [["La", "4c", 0.0036, 0.25, 0.0428], ["La", "4c", 0.1949, 0.25, 0.6156], ["La", "4c", 0.3029, 0.25, 0.1438], ["La", "8d", 0.0617, 0.5331, 0.3154], ["Ru", "4c", 0.0136, 0.25, 0.4242], ["Bi", "8d", 0.1741, 0.0075, 0.9192]], "relaxed_in": "r²SCAN+rVV10", "starting_structure": "a calculated one from the Alexandria database"}, "values": {"filled_shells": {"La 5d": {"electrons_per_atom": 2.2, "centre_eV": -1.84, "lower_mark_eV": -4.3, "upper_mark_eV": -0.2}, "La 4f": {"electrons_per_atom": 0.2, "centre_eV": -1.67, "lower_mark_eV": -2.8, "upper_mark_eV": -0.2}, "Ru 4d": {"electrons_per_atom": 7.3, "centre_eV": -2.19, "lower_mark_eV": -2.7, "upper_mark_eV": -1.7}, "Bi 6s": {"electrons_per_atom": 1.6, "centre_eV": -10.98, "lower_mark_eV": -11.2, "upper_mark_eV": -10.8}, "Bi 6p": {"electrons_per_atom": 3.6, "centre_eV": -2.56, "lower_mark_eV": -3.5, "upper_mark_eV": -1.7}}, "states_at_the_fermi_level_per_eV_per_atom": 0.88, "mean_states_per_eV_per_atom_in_ranges_from_the_fermi_level": {"−1.5 to 0 eV": 0.44, "−0.3 to 0 eV": 0.89, "0 to 0.3 eV": 0.84, "0 to 1.5 eV": 1.18}, "shares_at_the_fermi_level_percent": {"La 5d": 70, "La 4f": 7, "Ru 4d": 5, "Bi 6p": 4, "the rest": 14}, "states_at_the_fermi_level_per_eV_per_atom_of_its_element": {"La 5d": 0.98, "La 4f": 0.098, "Ru 4d": 0.34, "Bi 6s": 0.008, "Bi 6p": 0.15}}, "ground_state": {"method": "r²SCAN+rVV10", "program": "our DFT code", "energy_above_hull_meV_per_atom": 0, "magnetic_order": "none"}, "notes_on_the_results": {"notes": ["Within 1.5 eV of the Fermi level the density of states, per eV and atom and averaged over about 0.1 eV, is highest (1.65) at the upper end of that range. Within 1.5 eV of the Fermi level it is lowest (0.020) at −1.20 eV."]}, "run_times": {"this_property": ["Our DFT code, r²SCAN+rVV10 single point with density of states (32 atoms, 60 k-points, 280-point k-mesh for the density of states): 5.7 min on 16 vCPUs (Intel Xeon)."]}}